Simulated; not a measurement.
{"formula": "La3Pt2Ga3", "space_group": "Cmcm", "property": "electric field gradients and quadrupole couplings", "method": {"name": "r²SCAN", "program": "dft", "known_error": "These runs use's own PAW data, which differ from the ground state's."}, "notes": ["The gradients are for atoms at rest. Vzz is the tensor's principal value of largest size. A coupling is the size of eQVzz/h, for the isotope's tabulated quadrupole moment Q (Stone, IAEA, INDC(NDS)-0833, 2021). A site's number counts its element's sites in the structure's order.", "Spin–orbit coupling is left out, which can move the gradients at and beside Pt. In our tests it moved some heavy elements' by next to nothing, and Bi's in Bi₂Se₃ by over half.", "We haven't compared a gradient at Pt with measurement, so the known error doesn't cover it."], "caution": "Some of these results are doubtful; see the notes after them.", "structure": {"cell": {"a": 4.317, "b": 11.356, "c": 15.96}, "sites": [["La", "4c", 0, 0.087, 0.25], ["La", "8f", 0, 0.3561, 0.093], ["Pt", "8f", 0, 0.3445, 0.6195], ["Ga", "4c", 0, 0.7995, 0.25], ["Ga", "8f", 0, 0.0761, 0.0536]], "relaxed_in": "r²SCAN", "starting_structure": "a calculated one from the Alexandria database"}, "values": {"sites": {"La1": {"Vzz_1e21_V_per_m2": -8.4, "asymmetry": 0.0, "isotope": "139La", "quadrupole_coupling_size_MHz": 41.8, "highest_NQR_line_MHz": 8.96}, "La2": {"Vzz_1e21_V_per_m2": 9.0, "asymmetry": 0.56, "isotope": "139La", "quadrupole_coupling_size_MHz": 44.9, "highest_NQR_line_MHz": 9.3}, "Pt": {"Vzz_1e21_V_per_m2": 40.2, "asymmetry": 0.08, "Vzz_axis": "at 89° to its shortest bond (to Ga)"}, "Ga1": {"Vzz_1e21_V_per_m2": 5.3, "asymmetry": 0.4, "isotope": "69Ga", "quadrupole_coupling_size_MHz": 21.9, "highest_NQR_line_MHz": 11.2}, "Ga2": {"Vzz_1e21_V_per_m2": 5.0, "asymmetry": 0.17, "isotope": "69Ga", "quadrupole_coupling_size_MHz": 20.7, "highest_NQR_line_MHz": 10.4}}}, "ground_state": {"method": "r²SCAN", "program": "dft", "energy_above_hull_meV_per_atom": 52, "magnetic_order": "none"}, "notes_on_the_results": {"notes": ["Among the atoms of Pt, Vzz lies along 2 different directions.", "By Löwdin's projections in the DFT code, Pt's d orbitals hold 8.98 electrons, and dxy + dx²−y² − (dxz + dyz)/2 − dz² is −0.09, with z along the axis of Vzz. These counts move charge from anions to cations, so they compare only between sites with like neighbours, and to about 0.03 electron. A positive imbalance makes Vzz more positive, but uneven p orbitals, which aren't counted, often outweigh it.", "The gradient at Pt is what is left of large parts that cancel.", "At La1, La2, Ga1 and Ga2, a coarser mesh of k-points may change the gradient by up to a quarter, or by 0.04 × 10²¹ V/m² where it is small.", "The remaining notes are on the crystal's structure and ground state.", "The crystal's relaxation moved far from the starting structure."]}, "run_times": {"this_property": ["r²SCAN single point with electric field gradients (16 atoms, 480 k-points): 2.2 min on 4 vCPUs (Intel Xeon).", "r²SCAN single point with electric field gradients on a coarser k-mesh as a check (16 atoms, 288 k-points): 2.5 min on 4 vCPUs (Intel Xeon).", "r²SCAN single point (16 atoms, 288 k-points): 67 s on 16 vCPUs (Intel Xeon).", "Together these used 37 vCPU-minutes."]}}